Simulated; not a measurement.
{"formula": "MgZn3Se4", "space_group": "P-43m", "property": "a dopant's or impurity's charge states, levels and formation energy", "of": {"defect": "Sn on Mg's site"}, "series": ["Guests on Mg's site in MgZn3Se4 (P-43m)", "Sn on Mg's site in different crystals"], "results": {"r²SCAN": {"method": {"name": "r²SCAN supercell at one k-point, searched from several starting structures in PBEsol, corrected for its size, and set against HSE06's band edges, with the energies of the states that are stable or nearly so from a larger supercell of 96 atoms", "program": "VASP 6.6.1 for the supercells and the alignment of the band edges, and our DFT code for the host's permittivities, gap in HSE06 and competing phases, with our own scripts for the search, the relaxations and the size correction", "known_error": "As it's run here, against 16 measured levels of s and p elements on a site (12 in Si or Ge), this method was 0.09 eV off on average, or 7% of the gap (34% at worst), where guessing mid-gap is 31% off. That passed our mark. It gave no value for 2 more. The tests of the method as it's run here weren't blind: the calculation, and our rules for which values count, were refined after results on those cases had been seen, though nothing was fitted to them. Formation energies were checked only for 8 interstitial 3d metals in Si, and were 0.43 eV (16%) from measured ones on average, and mostly too low.", "formation_energies": "They are VASP's, all lowered by 0.05 eV, which is our DFT code's difference from it on single points at a charge of +2, each with its own elements. That is because VASP's PAW files here are lighter."}, "values": {"host_band_gap_in_HSE06_eV": 2.64, "stable_charges": [2, 1, 0], "transition_levels": [{"charges": "+2/+1", "above_valence_band_eV": 1.32, "below_conduction_band_eV": 1.32}, {"charges": "+1/0", "above_valence_band_eV": 1.74, "below_conduction_band_eV": 0.9}], "formation_energy_with_fermi_level_at_valence_band_top_eV": {"+2": -1.6, "+1": -0.28, "0": 1.46, "-1": 4.82, "-2": 7.72}, "formation_energy_with_fermi_level_in_mid_gap_eV": 1.04, "growth_for_these_energies": {"favours_the_defect": "most", "chemical_potentials_from_elements_at_0_K_eV": {"Sn": 0.0, "Mg": -2.04}, "in_equilibrium_with": ["the phases into which the crystal would decompose, in its place", "solid SnSe from the Materials Project", "solid MgSe from the Materials Project"]}, "unpaired_electrons": {"+2": 0, "+1": 1, "0": 0}, "capture_of_a_carrier": {"charge_before": 1, "captures": "hole", "zero_phonon_line_eV": 1.32, "relaxation_energy_eV": 0.47, "mean_phonon_energy_meV": 21, "huang_rhys_factor": 22.6, "classical_barrier_to_nonradiative_capture_eV": 0.38, "emission_peak_if_radiative_eV": 0.85, "emission_width_at_300_K_eV": 0.38}, "further_charges_may_be_stable": true}, "bader_charges": {"method": "Bader's partition of r²SCAN's density in our DFT code, on VASP's structures and spins, in units of e. They are usually much smaller than formal charges.", "by_the_cell's_charge": {"+2": {"guest": 1.31, "atom_that_it_replaces": 1.64, "nearest_neighbours": [{"element": "Se", "count": 4, "mean_charge": -0.73, "in_the_perfect_crystal": -1.04}]}, "+1": {"guest": 1.07, "atom_that_it_replaces": 1.64, "nearest_neighbours": [{"element": "Se", "count": 4, "mean_charge": -0.79, "in_the_perfect_crystal": -1.04}]}, "0": {"guest": 0.91, "atom_that_it_replaces": 1.64, "nearest_neighbours": [{"element": "Se", "count": 4, "mean_charge": -0.86, "in_the_perfect_crystal": -1.04}]}}}, "second_code": {"method": "Our DFT code repeated the stable states in r²SCAN as single points on VASP's structures and spins, with its own PAW files and its own energies of the elements. It then searched each for a lower electronic state, with the spin free and the atoms held. The structures, the band edges, any change in a larger supercell and any hydrogen-like estimate are taken from the first calculation, so those aren't checked.", "levels_above_valence_band": {"(+2/+1)": {"VASP_eV": 1.32, "dft_eV": 1.34, "difference_as_percent_of_the_gap": 0.7}, "(+1/0)": {"VASP_eV": 1.74, "dft_eV": 1.75, "difference_as_percent_of_the_gap": 0.3}}, "formation_energy_from_the_elements_in_mid_gap": {"VASP_eV": 3.12, "dft_eV": 3.08, "difference_as_percent": -1.4}, "search_by_charge": {"+2": "It found no state more than 0.05 eV lower.", "+1": "It found no state more than 0.05 eV lower.", "0": "It found no state more than 0.05 eV lower."}}, "g0w0": {"method": "Our DFT code ran G₀W₀ from r²SCAN, without spin–orbit coupling, on the host's own cell, with a k-mesh of 3×3×3, and on the defect's closed shells, with the supercell's 48 sites and one k-point. A closed shell's quasiparticle gives the level with the atoms held, and our own code corrects that for the cell's size, taking its charge as a point. VASP's energy of the relaxation that follows is added where an electron leaves, and subtracted where one arrives. A level that takes several electrons at once is the mean of its steps. These levels weren't converged in the cell's size or checked against measurements, and a d or f level can depend strongly on the functional from which G₀W₀ starts.", "host's_gap_eV": 3.07, "levels": {"(+2/+1)": {"r²SCAN's_level_as_percent_of_HSE06's_gap": 50, "G₀W₀'s_level_above_its_valence_band_eV": 1.59, "as_percent_of_its_gap": 52, "steps": [{"from_charge": 2, "to_charge": 1, "G₀W₀'s_level_with_the_atoms_held_eV": 2.1, "r²SCAN's_relaxation_energy_eV": 0.51}]}, "(+1/0)": {"r²SCAN's_level_as_percent_of_HSE06's_gap": 66, "G₀W₀'s_level_above_its_valence_band_eV": 1.91, "as_percent_of_its_gap": 62, "steps": [{"from_charge": 0, "to_charge": 1, "G₀W₀'s_level_with_the_atoms_held_eV": 1.43, "r²SCAN's_relaxation_energy_eV": 0.47, "change_in_a_larger_supercell_eV": 0.01}]}}}}, "HSE06": {"method": {"name": "HSE06 supercell at one k-point, with the atoms relaxed from where r²SCAN left them after a search in PBEsol, and corrected for its size, with r²SCAN's changes of energy in a larger supercell of 96 atoms", "program": "Our DFT code, after the semilocal runs in VASP 6.6.1, with our own scripts for the search, the relaxations and the size correction", "known_error": "As it's run here, against 18 measured levels of s and p elements on a site (13 in Si or Ge), this method was 0.08 eV off on average, or 9% of the gap (36% at worst), and mostly too high, where guessing mid-gap is 32% off. That passed our mark. The tests of the method as it's run here weren't blind: the calculation, and our rules for which values count, were refined after results on those cases had been seen, though nothing was fitted to them."}, "values": {"host_band_gap_eV": 2.64, "stable_charges": [2, 1, 0], "transition_levels": [{"charges": "+2/+1", "above_valence_band_eV": 1.44, "below_conduction_band_eV": 1.2}, {"charges": "+1/0", "above_valence_band_eV": 1.74, "below_conduction_band_eV": 0.89}], "capture_of_a_carrier": {"charge_before": 1, "captures": "hole", "zero_phonon_line_eV": 1.44, "relaxation_energy_eV": 0.54, "mean_phonon_energy_meV": 21, "huang_rhys_factor": 25.0, "classical_barrier_to_nonradiative_capture_eV": 0.39, "emission_peak_if_radiative_eV": 0.91, "emission_width_at_300_K_eV": 0.4}, "further_charges_may_be_stable": true}}, "DD-RSH-CAM": {"method": {"name": "DD-RSH-CAM supercell at one k-point, with the atoms relaxed from where r²SCAN left them after a search in PBEsol, and corrected for its size, with r²SCAN's changes of energy in a larger supercell of 96 atoms", "program": "Our DFT code, after the semilocal runs in VASP 6.6.1, with our own scripts for the search, the relaxations and the size correction", "known_error": "As it's run here, against 16 measured levels of s and p elements on a site (13 in Si or Ge), this method was 0.10 eV off on average, or 10% of the gap (42% at worst), and mostly too high, where guessing mid-gap is 31% off. That passed our mark. It gave no value for 2 more. The tests of the method as it's run here weren't blind: the calculation, and our rules for which values count, were refined after results on those cases had been seen, though nothing was fitted to them."}, "values": {"host_band_gap_eV": 3.37, "stable_charges": [2, 1, 0], "transition_levels": [{"charges": "+2/+1", "above_valence_band_eV": 1.88, "below_conduction_band_eV": 1.5}, {"charges": "+1/0", "above_valence_band_eV": 2.16, "below_conduction_band_eV": 1.21}], "capture_of_a_carrier": {"charge_before": 1, "captures": "hole", "zero_phonon_line_eV": 1.88, "relaxation_energy_eV": 0.61, "mean_phonon_energy_meV": 22, "huang_rhys_factor": 27.2, "classical_barrier_to_nonradiative_capture_eV": 0.66, "emission_peak_if_radiative_eV": 1.27, "emission_width_at_300_K_eV": 0.43}, "further_charges_may_be_stable": true}}}, "agreement": "The functionals r²SCAN, HSE06 and DD-RSH-CAM agree that this defect can turn positive (a donor level), and that it is stable at a charge of +2, +1 and 0. A level counts here however deep it is, and needn't dope the crystal. Further charges may be stable in each. Of the levels that can be compared, (+2/+1) differs most: r²SCAN, HSE06 and DD-RSH-CAM put it 50%, 55% and 56% of the way up their gaps, and differ by 6% of the gap. These results aren't independent: the hybrids start from r²SCAN's structures and spins, or from each other's, and try no other charge, and r²SCAN takes HSE06's band edges.", "formation_energy_from_the_elements_in_mid_gap": {"about": "The guest comes from its element at 0 K, and any atom that it replaces returns to its own, so no compound limits their chemical potentials. The Fermi level is in the middle of HSE06's gap, and each method has its own lowest charge there. The elements have r²SCAN's structures and magnetic orders in each method, but for weak moments and moves worth under 0.05 eV, and any change that r²SCAN found in a larger supercell is added in each. Unless it's noted otherwise, the r²SCAN and rev-vdW-DF2 values are VASP's, shifted by our DFT code's difference from it on single points in r²SCAN. The HSE06 value comes from the same code and supercells as its levels, with no dispersion forces. The rev-vdW-DF2 value comes from single points in VASP on r²SCAN's structures and spins, at each charge within 0.5 eV of the lowest in r²SCAN. HSE06's and rev-vdW-DF2's formation energies haven't been checked against measurements. The charge in mid-gap is +2 in r²SCAN, +2 in HSE06, +1 in rev-vdW-DF2.", "r²SCAN": {"program": "VASP, shifted towards our DFT code", "charge": 2, "energy_eV": 3.08}, "HSE06": {"program": "our DFT code", "charge": 2, "energy_eV": 2.95, "by_charge_with_fermi_level_at_valence_band_top_eV": {"+2": 0.31, "+1": 1.75, "0": 3.5}}, "rev-vdW-DF2": {"program": "VASP, shifted towards our DFT code", "charge": 1, "energy_eV": 2.74}, "agreement": {"on_the_sign": "they agree", "spread_eV": 0.34, "spread_as_percent_of_the_mean_size": 12}}, "explaining_quantities": {"about": "These are for the first supercell, and the charges that came out stable, except those whose energy is only an estimate. Each functional relaxes from the last one's structure, and stops once it's predicted to gain under 8 meV more (16 in r²SCAN, after its first step), so distances may be a few hundredths of an Å off its own minimum, or still the last one's. One k-point can split bonds that should be equal, by as much as 6% for a soft centre in a narrow gap, and so a splitting of that size doesn't show a real distortion. A guest's move off its site may be false too. Orbitals are Kohn–Sham ones at the supercell's one k-point, which misses the band edges, and count from that functional's own valence-band top with no correction for the cell's charge, so they aren't transition levels. The nearest atoms needn't all be bonded.", "host_band_edges_on_r²SCAN's_structure_with_the_mean_potentials_aligned": {"r²SCAN": {"valence_band_top_eV": 0.0, "conduction_band_bottom_eV": 2.12}, "HSE06": {"valence_band_top_eV": -0.35, "conduction_band_bottom_eV": 2.29}}, "host_static_permittivity_in_r²SCAN_principal_values": [8.8, 8.8, 8.8], "r²SCAN": {"moments_and_shares": "within VASP's atomic spheres", "nearest_atoms_of_the_replaced_atom_Å": {"Se": [2.54, 2.54, 2.54, 2.54]}, "by_charge": {"+2": {"no_atom_moved_in_this_functional": true, "nearest_atoms_Å": {"Se": [2.57, 2.57, 2.57, 2.57]}, "guest_off_its_site_Å": 0.01, "largest_move_of_a_host_atom_Å": 0.11, "the_cell's_moment_μB": 0, "highest_filled_orbital": {"eV": -0.53, "percent_on_the_guest": 0}, "lowest_empty_orbital": {"eV": 1.71, "percent_on_the_guest": 30}}, "+1": {"no_atom_moved_in_this_functional": true, "nearest_atoms_Å": {"Se": [2.69, 2.69, 2.69, 2.69]}, "guest_off_its_site_Å": 0.01, "largest_move_of_a_host_atom_Å": 0.15, "the_cell's_moment_μB": 1, "moment_on_the_guest_μB": 0.18, "highest_filled_orbital": {"eV": 1.26, "percent_on_the_guest": 28}, "lowest_empty_orbital": {"eV": 1.75, "percent_on_the_guest": 29}}, "0": {"nearest_atoms_Å": {"Se": [2.84, 2.84, 2.85, 2.86]}, "guest_off_its_site_Å": 0.04, "largest_move_of_a_host_atom_Å": 0.36, "the_cell's_moment_μB": 0, "highest_filled_orbital": {"eV": 1.33, "percent_on_the_guest": 25}, "lowest_empty_orbital": {"eV": 3.42, "percent_on_the_guest": 26}}}}, "HSE06": {"moments_and_shares": "Hirshfeld's and Voronoi's, in our DFT code", "nearest_atoms_of_the_replaced_atom_Å": {"Se": [2.54, 2.54, 2.54, 2.54]}, "by_charge": {"+2": {"nearest_atoms_Å": {"Se": [2.55, 2.55, 2.56, 2.56]}, "guest_off_its_site_Å": 0.01, "largest_move_of_a_host_atom_Å": 0.12, "the_cell's_moment_μB": 0, "highest_filled_orbital": {"eV": -0.56, "percent_on_the_guest": 0}, "lowest_empty_orbital": {"eV": 2.43, "percent_on_the_guest": 24}}, "+1": {"nearest_atoms_Å": {"Se": [2.68, 2.68, 2.68, 2.68]}, "guest_off_its_site_Å": 0.0, "largest_move_of_a_host_atom_Å": 0.14, "the_cell's_moment_μB": 1, "moment_on_the_guest_μB": 0.2, "highest_filled_orbital": {"eV": 1.46, "percent_on_the_guest": 22}, "lowest_empty_orbital": {"eV": 2.33, "percent_on_the_guest": 23}}, "0": {"nearest_atoms_Å": {"Se": [2.81, 2.81, 2.82, 2.83]}, "guest_off_its_site_Å": 0.04, "largest_move_of_a_host_atom_Å": 0.32, "the_cell's_moment_μB": 0, "highest_filled_orbital": {"eV": 1.52, "percent_on_the_guest": 20}, "lowest_empty_orbital": {"eV": 3.97, "percent_on_the_guest": 23}}}}, "DD-RSH-CAM": {"moments_and_shares": "Hirshfeld's and Voronoi's, in our DFT code", "nearest_atoms_of_the_replaced_atom_Å": {"Se": [2.53, 2.53, 2.53, 2.53]}, "by_charge": {"+2": {"nearest_atoms_Å": {"Se": [2.54, 2.54, 2.54, 2.54]}, "guest_off_its_site_Å": 0.01, "largest_move_of_a_host_atom_Å": 0.12, "the_cell's_moment_μB": 0, "highest_filled_orbital": {"eV": -0.56, "percent_on_the_guest": 0}, "lowest_empty_orbital": {"eV": 3.1, "percent_on_the_guest": 25}}, "+1": {"no_atom_moved_in_this_functional": true, "nearest_atoms_Å": {"Se": [2.68, 2.68, 2.68, 2.68]}, "guest_off_its_site_Å": 0.01, "largest_move_of_a_host_atom_Å": 0.15, "the_cell's_moment_μB": 1, "moment_on_the_guest_μB": 0.2, "highest_filled_orbital": {"eV": 1.63, "percent_on_the_guest": 23}, "lowest_empty_orbital": {"eV": 2.96, "percent_on_the_guest": 24}}, "0": {"nearest_atoms_Å": {"Se": [2.81, 2.81, 2.81, 2.82]}, "guest_off_its_site_Å": 0.05, "largest_move_of_a_host_atom_Å": 0.34, "the_cell's_moment_μB": 0, "highest_filled_orbital": {"eV": 1.71, "percent_on_the_guest": 21}, "lowest_empty_orbital": {"eV": 4.57, "percent_on_the_guest": 25}}}}}, "structure": {"host": {"relaxed_in": "r²SCAN", "relaxed_by": "our DFT code", "cell": {"a": 5.738}, "sites": [["Mg", "1a", 0, 0, 0], ["Zn", "3c", 0, 0.5, 0.5], ["Se", "4e", 0.2562, 0.2562, 0.2562]], "starting_structure": "an ordered model of a disordered alloy, made by putting other elements into a structure from the Materials Project or the Crystallography Open Database and relaxing it with the learned potential PET-OMat"}, "defect_in_r²SCAN": {"supercell_vectors_Å": [[-5.738, -5.738, 5.738], [-5.738, 5.738, 5.738], [-5.738, 0.0, -11.475]], "the_16_nearest_atoms_from_the_guest_by_charge_Å": {"+2": [["Se", -1.49, 1.47, -1.48], ["Se", 1.49, 1.47, 1.49], ["Se", 1.49, -1.49, -1.48], ["Se", -1.48, -1.49, 1.48], ["Zn", -0.09, -2.91, -2.9], ["Zn", -2.91, 0.06, 2.91], ["Zn", 2.93, 2.89, -0.06], ["Zn", -2.93, 2.89, 0.06], ["Zn", -2.91, -2.91, -0.09], ["Zn", -0.06, 2.89, 2.93], ["Zn", 0.06, 2.9, -2.93], ["Zn", 2.91, 0.06, -2.91], ["Zn", 0.1, -2.92, 2.91], ["Zn", 2.91, -2.92, 0.09], ["Zn", -2.93, -0.1, -2.91], ["Zn", 2.93, -0.1, 2.92]], "+1": [["Se", 1.56, 1.54, 1.56], ["Se", -1.56, 1.54, -1.56], ["Se", 1.55, -1.57, -1.55], ["Se", -1.55, -1.56, 1.55], ["Zn", 2.91, 0.02, -2.9], ["Zn", 2.91, 2.9, -0.03], ["Zn", 0.02, 2.9, -2.91], ["Zn", -2.91, 0.02, 2.9], ["Zn", -2.92, 2.9, 0.03], ["Zn", -0.03, 2.9, 2.92], ["Zn", -0.05, -2.92, -2.91], ["Zn", 0.05, -2.91, 2.91], ["Zn", 2.91, -2.92, 0.05], ["Zn", -2.91, -2.92, -0.05], ["Zn", 2.92, -0.05, 2.92], ["Zn", -2.92, -0.05, -2.91]], "0": [["Se", -1.64, -1.68, 1.59], ["Se", 1.58, -1.69, -1.63], ["Se", -1.67, 1.6, -1.66], ["Se", 1.65, 1.64, 1.67], ["Zn", 2.87, -0.05, -2.9], ["Zn", 2.9, 2.9, 0.0], ["Zn", -2.92, -0.04, 2.87], ["Zn", -0.03, 2.88, -2.92], ["Zn", -0.02, 2.9, 2.92], ["Zn", -2.94, 2.89, -0.02], ["Zn", 2.91, -0.03, 2.92], ["Zn", 2.89, -2.96, -0.01], ["Zn", -0.03, -2.96, 2.91], ["Zn", -2.95, -0.05, -2.94], ["Zn", -2.95, -2.97, -0.02], ["Zn", -0.04, -2.98, -2.94]]}}}, "notes": {"on all the methods": ["Charges from +2 to −3 were calculated, in a supercell of 48 atoms whose images lie 9.9 Å apart. There, at one mean-value k-point, away from Γ, VASP relaxed 57 defect structures with PBEsol, and then, with r²SCAN, the best at each charge that the defect held. A relaxation stops, often at its first step in the second functional, once it is predicted to gain under 4 meV more in the first or 8 meV in the second (16 after its first step), and that gain is counted. One that runs out of steps may have up to 50 meV left. The size correction (after Kumagai and Oba) uses a static permittivity of 8.8. Of the structures in PBEsol, 20 began from random distortions, at charges of +2, +1 and 0. Where PBEsol left other forms near the best there, the lowest few were relaxed in r²SCAN too. Last, nine in PBEsol began from the best structure of a nearby charge. That stage found no clearly lower state that is counted.", "The search was cut short on the side of more negative charges, so one that isn't counted may be stable near the conduction band.", "Only the nearest neighbours are listed, so longer bonds may be left out.", "Every value leaves out spin–orbit coupling, which in r²SCAN narrows the host's gap by 0.12 eV (6%).", "The host was relaxed with its symmetry kept. On a coarser k-mesh that both codes took, VASP's gap with the supercell's PAW files differs from our DFT code's in HSE06 by −0.017 eV (−0.7%), and in DD-RSH-CAM by −0.040 eV (−1.2%).", "DD-RSH-CAM's share of exact exchange comes from the electronic permittivity in r²SCAN, and wasn't made self-consistent. Fitted to the screening in the random-phase approximation on r²SCAN's bands, its inverse range is 1.21 Å⁻¹.", "The search can still miss a lower structure. In 91 settled defects of a random sample, twelve further random starting structures at each charge that they held lowered the least energy at some Fermi level by over 0.1 eV in 11, in r²SCAN's first supercell. The median of those falls was 0.4 eV (17% of the gap), and the largest 1.9 eV. Counting unstable charges too, 27 of 424 states fell by over 0.1 eV. This record's values include no such further random structures.", "To scale any error here, 0.1 eV is 3.8% of this crystal's gap in HSE06. The tests and other runs of ours that the methods' notes cite mostly used earlier builds of the programs."], "on r²SCAN": ["Aligned by the mean electrostatic potential, HSE06's valence-band top lies 0.35 eV below r²SCAN's, and its conduction-band bottom 0.17 eV above r²SCAN's, whose gap is 2.12 eV with the supercell's settings. Unless it is said below, a deep level stays put while those edges move, so its depth changes by that edge's shift.", "With r²SCAN, VASP also relaxed the states that are stable or nearly so in a larger supercell, of 96 atoms whose images lie 14.1 Å apart, and corrected them likewise. That changed their energies by −0.04 eV at +2, −0.04 eV at +1 and −0.04 eV at 0. The results include those changes, while the structures and the relaxation that follows a capture are the first cell's. Any other charge takes the change of the nearest one that was repeated. Counting from the valence-band top, the first cell alone gave (+2/+1) at 1.33 eV; (+1/0) at 1.73 eV.", "At a charge of +2, it has 4 Se at 2.57 Å, where Mg had 4 Se at 2.55 Å. At a charge of +1, with one unpaired electron and 91% of the atoms' spin on one Sn and four Se, it has 4 Se at 2.69 Å, where Mg had 4 Se at 2.55 Å. At a charge of 0, it has 4 Se at 2.84 Å, where Mg had 4 Se at 2.55 Å.", "These energies put the crystal 14 meV per atom above its competing phases of other formulas, which is within the functional's error, so it is taken as level with them, which narrows the chemical potentials' range or fixes them.", "At a charge of +1 the defect can capture a hole from the valence-band top, which frees 1.32 eV. The atoms then move, by 2.9 amu^½ Å in mass-weighted distance, and give 0.47 eV to phonons, so the emission peaks at 0.85 eV. Of that relaxation, 0.11 eV is the correction for the cell's size, mostly for the ions' polarisation beyond it. The motion and its forces are only those within the cell. By the forces that set off that motion, the phonons' mean energy is 21 meV, and so the Huang–Rhys factor is 23. That makes the band 0.23 eV wide at half its height in the cold, and 0.38 eV at 300 K. The two states' parabolas cross 0.38 eV up, which is the classical barrier to capture without light. Any error in HSE06's gap passes into these energies. Stiff modes rule the phonons' mean energy, so the Huang–Rhys factor is a lower bound. In our tests of an earlier version of this method in GaN, emission peaks were 0.15 to 0.9 eV too low, or 4 to 26% of its gap.", "With the Fermi level at the valence-band top, the formation energy is 11.46 eV at a charge of −3. By these runs that charge is never stable, and in a larger cell the defect may not keep it.", "With the Fermi level less than 0.80 eV above the valence-band top its energy is below zero, so it would form until it had pushed the Fermi level back.", "HSE06 often makes so wide a gap too narrow, by a few tenths of an eV or, in the widest, by over 2 eV, so levels may lie further from one edge or both than is given, and one just inside the true gap may be missed. The edges' error also passes into the formation energies of charged states, and of those with a shallow or localised carrier.", "The chemical potentials rest on energies at 0 K in r²SCAN, by our DFT code, of the elements, the host and any competing phases, each relaxed within its symmetry and searched for lower magnetic states in small cells. Those phases were picked from lists of known and predicted crystals by earlier calculations and learned potentials' estimates, so one may have been missed. Unmeasured cells that seem to be only the host with a little of the guest weren't counted.", "The formation energy depends only on the difference between the two chemical potentials, and other pairs may give the same."], "on HSE06": ["Our DFT code then relaxed the perfect cell and six of the defect's structures in HSE06, on the same lattice. The perfect cell's atoms hardly moved. The valence-band top and the gap of 2.64 eV are HSE06's by our DFT code for the crystal's own cell, whose atoms were relaxed likewise, but on a k-mesh and with its symmetry kept. That hardly changed the gap.", "At each structure's end our DFT code searched for a lower electronic state, with the net spin free. The atoms were held in that search, so it can miss a state that is lower only once they have moved. For the states that count it found none more than 0.03 eV lower.", "With r²SCAN, VASP also relaxed the states that are stable or nearly so in a larger supercell, of 96 atoms whose images lie 14.1 Å apart, and corrected them likewise. That changed their energies by −0.04 eV at +2, −0.04 eV at +1 and −0.04 eV at 0. HSE06 wasn't run in that cell, and its energies at those charges are given the same changes. Any other charge takes the change of the nearest one that was repeated.", "As the Fermi level rises through the gap, the defect's charge goes from +2 to +1, then 0. (+2/+1) lies 1.44 eV above the valence-band top and 1.20 eV below the conduction-band bottom. (+1/0) lies 1.74 eV above the valence-band top and 0.89 eV below the conduction-band bottom. No negative state was found to be stable in the gap.", "Counting from the valence-band top, the study from r²SCAN's energies, in the same gap, has (+2/+1) at 1.32 eV; (+1/0) at 1.74 eV.", "At a charge of +2, it has 4 Se at 2.55 Å, where Mg had 4 Se at 2.55 Å. At a charge of +1, with one unpaired electron and 83% of the atoms' spin on one Sn and four Se, it has 4 Se at 2.68 Å, where Mg had 4 Se at 2.55 Å. At a charge of 0, it has 4 Se at 2.82 Å, where Mg had 4 Se at 2.55 Å.", "The defect's own relaxation in HSE06 gained 0.01 eV at +2, 0.00 eV at +1, 0.02 eV at 0, 0.01 eV at −1, 0.02 eV at −2 and 0.03 eV at −3.", "At a charge of +1 the defect can capture a hole from the valence-band top, which frees 1.44 eV. The atoms then move, by 3.0 amu^½ Å in mass-weighted distance, and give 0.54 eV to phonons, so the emission peaks at 0.91 eV. Of that relaxation, 0.13 eV is the correction for the cell's size, mostly for the ions' polarisation beyond it. The motion and its forces are only those within the cell. By the forces that set off that motion, the phonons' mean energy is 21 meV, and so the Huang–Rhys factor is 25. That makes the band 0.25 eV wide at half its height in the cold, and 0.40 eV at 300 K. The two states' parabolas cross 0.39 eV up, which is the classical barrier to capture without light. Any error in HSE06's gap passes into these energies. Stiff modes rule the phonons' mean energy, so the Huang–Rhys factor is a lower bound. This hybrid's light, as it's calculated here, wasn't checked against measurement.", "HSE06 often makes so wide a gap too narrow, by a few tenths of an eV or, in the widest, by over 2 eV, so levels may lie further from one edge or both than is given, and one just inside the true gap may be missed."], "on DD-RSH-CAM": ["Our DFT code then relaxed the perfect cell and six of the defect's structures in DD-RSH-CAM, on the same lattice. The perfect cell's atoms moved by up to 0.02 Å, which gained 0.03 eV, and the defect's structures were given the same moves beforehand. The valence-band top and the gap of 3.37 eV are DD-RSH-CAM's by our DFT code for the crystal's own cell, whose atoms were relaxed likewise, but on a k-mesh and with its symmetry kept. That widened the gap by 0.01 eV. DD-RSH-CAM's share of exact exchange falls from 100% at short range to 17% at long range, which is the inverse of the crystal's electronic permittivity, and is half way between at 0.4 Å.", "At each structure's end our DFT code searched for a lower electronic state, with the net spin free. The atoms were held in that search, so it can miss a state that is lower only once they have moved. For the states that count it found none more than 0.03 eV lower.", "With r²SCAN, VASP also relaxed the states that are stable or nearly so in a larger supercell, of 96 atoms whose images lie 14.1 Å apart, and corrected them likewise. That changed their energies by −0.04 eV at +2, −0.04 eV at +1 and −0.04 eV at 0. DD-RSH-CAM wasn't run in that cell, and its energies at those charges are given the same changes. Any other charge takes the change of the nearest one that was repeated.", "As the Fermi level rises through the gap, the defect's charge goes from +2 to +1, then 0. (+2/+1) lies 1.88 eV above the valence-band top and 1.50 eV below the conduction-band bottom. (+1/0) lies 2.16 eV above the valence-band top and 1.21 eV below the conduction-band bottom. No negative state was found to be stable in the gap (though the crossing (0/−1) lies only 0.38 eV inside the conduction band).", "Counting from the valence-band top, the study from r²SCAN's energies, in HSE06's gap of 2.6 eV, has (+2/+1) at 1.32 eV; (+1/0) at 1.74 eV. That puts (+2/+1) 1.32 eV and (+1/0) 0.90 eV below HSE06's conduction-band bottom.", "At a charge of +2, it has 4 Se at 2.54 Å, where Mg had 4 Se at 2.53 Å. At a charge of +1, with one unpaired electron and 84% of the atoms' spin on one Sn and four Se, it has 4 Se at 2.68 Å, where Mg had 4 Se at 2.53 Å. At a charge of 0, it has 4 Se at 2.81 Å, where Mg had 4 Se at 2.53 Å.", "At a charge of −2 it can rearrange, but the best such structure that was found misses being stable by 0.60 eV where it comes nearest: it has 2 Zn at 2.81 to 2.90 Å and 4 Se at 2.83 to 3.15 Å, where Mg had 4 Se at 2.53 Å, and lies 0.6 Å off the site, and 2 Zn atoms have moved 0.9 Å towards the defect's site.", "The defect's own relaxation in DD-RSH-CAM gained 0.01 eV at +2, 0.00 eV at +1, 0.01 eV at 0, 0.01 eV at −1, 0.07 eV at −2 and 0.06 eV at −3.", "At a charge of +1 the defect can capture a hole from the valence-band top, which frees 1.88 eV. The atoms then move, by 3.0 amu^½ Å in mass-weighted distance, and give 0.61 eV to phonons, so the emission peaks at 1.27 eV. Of that relaxation, 0.14 eV is the correction for the cell's size, mostly for the ions' polarisation beyond it. The motion and its forces are only those within the cell. By the forces that set off that motion, the phonons' mean energy is 22 meV, and so the Huang–Rhys factor is 27. That makes the band 0.27 eV wide at half its height in the cold, and 0.43 eV at 300 K. The two states' parabolas cross 0.66 eV up, which is the classical barrier to capture without light. Any error in DD-RSH-CAM's gap passes into these energies. Stiff modes rule the phonons' mean energy, so the Huang–Rhys factor is a lower bound. This hybrid's light, as it's calculated here, wasn't checked against measurement."]}, "run_times": ["HSE06 single point, with a search for lower states, in our DFT code, 2 runs (48 atoms): 71 to 113 s each on 8 vCPUs (AMD EPYC).", "HSE06 relaxation, with a search for lower states, in our DFT code, 7 runs (48 atoms): 54 to 815 s each on 8 vCPUs (AMD EPYC, Intel Xeon).", "HSE06 band edges of the host in our DFT code (8 atoms): 8 s on 16 vCPUs (AMD EPYC).", "HSE06 relaxation of the host's own cell in our DFT code (8 atoms): 14 s on 8 vCPUs (AMD EPYC).", "HSE06 band edges of the host in our DFT code (8 atoms): 13 s on 8 vCPUs (AMD EPYC).", "DD-RSH-CAM single point, with a search for lower states, in our DFT code, 2 runs (48 atoms): 88 to 151 s each on 8 vCPUs (AMD EPYC).", "DD-RSH-CAM relaxation, with a search for lower states, in our DFT code, 7 runs (48 atoms): 108 to 1,479 s each on 8 vCPUs (AMD EPYC, Intel Xeon).", "DD-RSH-CAM band edges of the host in our DFT code (8 atoms): 13 s on 16 vCPUs (AMD EPYC).", "DD-RSH-CAM relaxation of the host's own cell in our DFT code (8 atoms): 32 s on 8 vCPUs (Intel Xeon).", "DD-RSH-CAM band edges of the host in our DFT code (8 atoms): 18 s on 8 vCPUs (Intel Xeon).", "HSE06 single point of a reference in our DFT code, 2 runs (2 atoms): 12 to 17 s each on 8 vCPUs (AMD EPYC).", "r²SCAN single point, with a search for lower states, in our DFT code, 4 runs (48 atoms): 39 to 192 s each on 8 vCPUs (AMD EPYC, Intel Xeon).", "r²SCAN single point of a reference in our DFT code, 2 runs (2 atoms): 3 to 4 s each on 8 vCPUs (AMD EPYC).", "G₀W₀ of the host in our DFT code (8 atoms): 21 s on 16 vCPUs (Intel Xeon).", "G₀W₀ of a doped supercell in our DFT code, 2 runs (48 atoms): 234 to 241 s each on 16 vCPUs (AMD EPYC)."]}